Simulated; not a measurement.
{"formula": "Ba3GeO5", "space_group": "R3m", "property": "phonon spectrum", "method": {"name": "harmonic phonons by finite displacements in r²SCAN", "program": "Our DFT code for the forces and phonopy 4.13 for the interpolation, with our own scripts for the force constants and sums", "known_error": "In our tests of r²SCAN, 11 of 136 crystals with a measured structure had an imaginary mode, and in 7 crystals whose lowest mode was at 20i to 73i cm⁻¹, VASP's lay within 9 cm⁻¹ of it."}, "notes": ["The force constants are from frozen waves at 4 distinct wavevectors, on a superlattice that is at least 15 Å across.", "The LO–TO splitting is from Born charges and ε∞ found by perturbation theory in our DFT code with r²SCAN.", "The zone's boundary is listed only where a wave doubles the cell.", "The dispersion's lines are in the reciprocal axes of the conventional cell, and run from Γ up to the wave that doubles the primitive cell. A point with * is interpolated, which is least sure for the lowest branches, and can make a real mode imaginary. At ζ = 0 the longitudinal modes have their shift for that direction.", "A negative frequency is an imaginary one.", "Wavevectors q are in the reciprocal axes of the conventional cell.", "The remaining notes are on the crystal's structure and ground state.", "The gap in r²SCAN is typically 20 to 30% too narrow, by our tests."], "caution": "Some of these results are doubtful; see the notes after them.", "structure": {"cell": {"a": 7.97, "c": 28.651}, "sites": [["Ba", "9b", 0.1569, 0.8431, 0], ["Ba", "9b", 0.1709, 0.8291, 0.7739], ["Ba", "9b", 0.1718, 0.8282, 0.5516], ["Ge", "3a", 0, 0, 0.226], ["Ge", "3a", 0, 0, 0.443], ["Ge", "3a", 0, 0, 0.6618], ["O", "3a", 0, 0, 0.0584], ["O", "3a", 0, 0, 0.288], ["O", "3a", 0, 0, 0.5042], ["O", "3a", 0, 0, 0.6004], ["O", "3a", 0, 0, 0.8185], ["O", "3a", 0, 0, 0.9421], ["O", "9b", 0.1208, 0.8792, 0.6819], ["O", "9b", 0.2122, 0.7878, 0.0898], ["O", "9b", 0.2125, 0.7875, 0.872]], "relaxed_in": "r²SCAN", "starting_structure": "a calculated one from the Materials Project"}, "values": {"has_imaginary_modes": true, "most_imaginary_frequency_cm-1": -47, "most_imaginary_at": "q = (0, 0, 3/2)", "highest_frequency_cm-1": 763, "optical_frequencies_at_gamma_cm-1": [-47, -47, -42, 35, 42, 42, 62, 62, 66, 73, 73, 78, 78, 93, 95, 95, 100, 100, 101, 113, 113, 114, 125, 125, 127, 138, 138, 140, 146, 147, 150, 150, 150, 153, 153, 157, 161, 161, 167, 168, 168, 173, 188, 221, 221, 241, 241, 280, 294, 294, 297, 297, 311, 331, 331, 344, 344, 347, 354, 354, 371, 377, 377, 383, 383, 403, 674, 680, 680, 691, 691, 696, 706, 706, 729, 740, 749, 763], "frequencies_at_zone_boundary_cm-1": {"q = (0, 0, 3/2)": [-47, 12, 12, 19, 19, 34, 34, 49, 49, 49, 61, 68, 74, 74, 77, 79, 79, 94, 94, 97, 101, 101, 111, 111, 120, 130, 131, 131, 138, 138, 138, 146, 150, 153, 153, 154, 154, 156, 162, 162, 168, 169, 169, 172, 173, 223, 223, 233, 233, 260, 277, 290, 290, 299, 299, 320, 325, 325, 347, 347, 363, 364, 364, 366, 366, 382, 386, 386, 427, 676, 680, 680, 691, 691, 707, 707, 727, 733, 744, 750, 763], "q = (1/2, 0, 1/2)": [-25, 19, 43, 45, 46, 51, 58, 61, 65, 69, 73, 77, 81, 83, 87, 93, 93, 97, 100, 102, 103, 106, 110, 113, 116, 123, 124, 128, 134, 138, 141, 145, 145, 148, 149, 152, 156, 156, 157, 162, 172, 176, 180, 187, 188, 221, 225, 232, 247, 249, 282, 286, 291, 299, 301, 304, 320, 324, 328, 341, 352, 353, 361, 371, 376, 391, 399, 406, 413, 670, 680, 691, 694, 696, 704, 707, 730, 735, 746, 750, 761], "q = (0, 1/2, 1)": [-14, 39, 41, 44, 46, 47, 55, 58, 62, 66, 73, 77, 78, 85, 86, 90, 94, 97, 100, 102, 106, 107, 111, 117, 123, 126, 127, 130, 131, 134, 138, 138, 143, 145, 146, 149, 153, 154, 156, 157, 167, 179, 181, 189, 199, 201, 235, 235, 247, 255, 279, 284, 297, 301, 304, 307, 310, 324, 327, 345, 351, 355, 361, 364, 378, 389, 396, 407, 414, 670, 680, 691, 694, 697, 707, 708, 730, 736, 742, 750, 760]}, "dispersion_cm-1": {"(ζ, 0, 0)": {"ζ = 0": [-47, -47, -42, 0, 0, 0, 35, 42, 42, 62, 62, 67, 73, 73, 78, 78, 93, 95, 96, 100, 101, 101, 113, 114, 115, 125, 126, 127, 138, 140, 146, 146, 147, 150, 150, 152, 153, 155, 157, 161, 166, 167, 168, 173, 188, 189, 221, 225, 241, 280, 280, 294, 295, 297, 299, 311, 331, 334, 344, 346, 347, 354, 371, 377, 377, 382, 383, 403, 418, 674, 680, 690, 691, 692, 696, 706, 729, 740, 747, 749, 763], "ζ = 3/4*": [-21, -8, 28, 35, 37, 43, 52, 53, 61, 61, 68, 68, 74, 77, 80, 86, 92, 95, 95, 100, 101, 104, 112, 112, 118, 123, 127, 129, 134, 135, 139, 142, 147, 147, 150, 154, 154, 157, 158, 162, 167, 172, 176, 180, 194, 213, 226, 230, 237, 255, 280, 290, 291, 296, 300, 319, 319, 329, 339, 348, 353, 353, 357, 369, 374, 389, 391, 400, 420, 672, 680, 690, 691, 694, 704, 707, 730, 738, 742, 750, 761], "ζ = 3/2": [-14, 39, 41, 44, 46, 47, 55, 58, 62, 66, 73, 77, 78, 85, 86, 90, 94, 97, 100, 102, 106, 107, 111, 117, 123, 126, 127, 130, 131, 134, 138, 138, 143, 145, 146, 149, 153, 154, 156, 157, 167, 179, 181, 189, 199, 201, 235, 235, 247, 255, 279, 284, 297, 301, 304, 307, 310, 324, 327, 345, 351, 355, 361, 364, 378, 389, 396, 407, 414, 670, 680, 691, 694, 697, 707, 708, 730, 736, 742, 750, 760]}, "(ζ, ζ, 0)": {"ζ = 0": [-47, -47, -42, 0, 0, 0, 35, 42, 42, 62, 62, 67, 73, 73, 78, 78, 93, 95, 96, 100, 101, 101, 113, 114, 115, 125, 126, 127, 138, 140, 146, 146, 147, 150, 150, 152, 153, 155, 157, 161, 166, 167, 168, 173, 188, 189, 221, 225, 241, 280, 280, 294, 295, 297, 299, 311, 331, 334, 344, 346, 347, 354, 371, 377, 377, 382, 383, 403, 418, 674, 680, 690, 691, 692, 696, 706, 729, 740, 747, 749, 763], "ζ = 1/3*": [21, 39, 43, 48, 52, 54, 61, 62, 66, 69, 75, 77, 82, 86, 90, 91, 95, 95, 99, 104, 105, 111, 112, 115, 120, 124, 125, 130, 131, 132, 133, 139, 145, 146, 150, 152, 153, 155, 159, 161, 165, 173, 185, 190, 202, 205, 229, 234, 255, 260, 271, 288, 293, 297, 297, 309, 313, 326, 334, 340, 347, 352, 358, 360, 381, 390, 403, 408, 414, 669, 680, 693, 694, 697, 706, 709, 730, 735, 742, 750, 760], "ζ = 1/2": [-14, 39, 41, 44, 46, 47, 55, 58, 62, 66, 73, 77, 78, 85, 86, 90, 94, 97, 100, 102, 106, 107, 111, 117, 123, 126, 127, 130, 131, 134, 138, 138, 143, 145, 146, 149, 153, 154, 156, 157, 167, 179, 181, 189, 199, 201, 235, 235, 247, 255, 279, 284, 297, 301, 304, 307, 310, 324, 327, 345, 351, 355, 361, 364, 378, 389, 396, 407, 414, 670, 680, 691, 694, 697, 707, 708, 730, 736, 742, 750, 760]}, "(0, 0, ζ)": {"ζ = 0": [-47, -47, -42, 0, 0, 0, 35, 42, 42, 62, 62, 67, 73, 73, 78, 78, 95, 95, 100, 100, 101, 103, 113, 113, 125, 125, 125, 129, 138, 138, 144, 146, 148, 150, 150, 151, 153, 153, 161, 161, 167, 168, 168, 170, 173, 221, 221, 241, 241, 258, 282, 294, 294, 297, 297, 315, 331, 331, 344, 344, 354, 354, 367, 377, 377, 381, 383, 383, 426, 677, 680, 680, 691, 691, 706, 706, 729, 734, 744, 749, 763], "ζ = 3/4*": [-45, -31, -31, 19, 19, 33, 33, 38, 42, 57, 57, 64, 69, 69, 84, 84, 93, 93, 93, 101, 101, 102, 113, 113, 119, 126, 126, 133, 140, 142, 142, 146, 147, 147, 147, 154, 154, 156, 161, 161, 167, 168, 168, 170, 173, 221, 221, 238, 238, 259, 280, 293, 293, 297, 297, 317, 328, 328, 346, 346, 357, 357, 365, 373, 373, 381, 385, 385, 426, 677, 680, 680, 691, 691, 706, 706, 728, 733, 744, 749, 763], "ζ = 3/2": [-47, 12, 12, 19, 19, 34, 34, 49, 49, 49, 61, 68, 74, 74, 77, 79, 79, 94, 94, 97, 101, 101, 111, 111, 120, 130, 131, 131, 138, 138, 138, 146, 150, 153, 153, 154, 154, 156, 162, 162, 168, 169, 169, 172, 173, 223, 223, 233, 233, 260, 277, 290, 290, 299, 299, 320, 325, 325, 347, 347, 363, 364, 364, 366, 366, 382, 386, 386, 427, 676, 680, 680, 691, 691, 707, 707, 727, 733, 744, 750, 763]}}, "density_of_states": {"bin_width_cm-1": 40, "percent_of_modes": [3, 12, 14, 18, 7, 4, 3, 7, 7, 6, 2, 0, 0, 0, 0, 0, 2, 7, 5, 1], "percent_imaginary": 1.3}, "mean_frequency_cm-1": null, "zero_point_energy_meV_per_atom": null, "vibrational_entropy_J_per_K_mol_atoms": null, "isochoric_heat_capacity_J_per_K_mol_atoms": null}, "ground_state": {"method": "r²SCAN", "program": "our DFT code", "energy_above_hull_meV_per_atom": 60, "magnetic_order": "none"}, "notes_on_the_results": {"notes": ["There are imaginary modes at 4 of the 4 wavevectors that were calculated. The lowest calculated mode is 47i cm⁻¹ at q = (0, 0, 3/2). It has 71% of its kinetic energy on Ba and 29% on O, and moves the atoms mostly perpendicular to c. O moves furthest. So the crystal would distort at 0 K, unless zero-point motion prevents it. Heat can make such a structure stable, which harmonic phonons can't show.", "The optical frequencies at Γ are without the shift of the longitudinal modes, which takes none above the highest.", "The sums over the modes don't count as values, since they need every mode to be real. With every imaginary mode, which is 1.3% of all, taken as a real one of the same size, the sums over the zone give a mean frequency of 261 cm⁻¹, a zero-point energy of 48.5 meV per atom, and at 298 K an entropy of 30.2 and a heat capacity of 21.0 J/(K·mol of atoms). The lowest gap in the spectrum runs from 427 to 669 cm⁻¹.", "The remaining notes are on the crystal's structure and ground state.", "The crystal lies 60 meV per atom above another structure of this formula, one from the Materials Project in space group P4/ncc."]}, "run_times": {"this_property": ["Our DFT code, r²SCAN single point (27 atoms, 32 k-points): 28 s on 4 vCPUs (AMD EPYC).", "Our DFT code, r²SCAN single point, 159 runs: from 11 s (27 atoms, 32 k-points) to 43 s (54 atoms, 16 k-points) on 16 vCPUs (AMD EPYC), summing to 59 min.", "Our DFT code, r²SCAN DFPT permittivity and Born charges with their ground state (27 atoms, 25 k-points, further k-points of its own for the field's response): 21 s on 16 vCPUs (AMD EPYC).", "phonopy, phonon spectrum and thermal properties from given force constants (27 atoms): 15 s on 4 vCPUs (Intel Xeon).", "phonopy, phonon density of states from given force constants (27 atoms): 5 s on 4 vCPUs (Intel Xeon).", "phonopy, phonon dispersion from given force constants (27 atoms): 2 s on 4 vCPUs (Intel Xeon).", "Together these used 16 vCPU-hours."]}}